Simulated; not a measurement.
{"formula": "La2PdRhO6", "space_group": "C2/m", "property": "effective masses", "method": {"name": "r²SCAN without spin–orbit coupling or phonons, as the bare bands' conductivity masses, averaged over each edge's carriers at 300 K", "program": "The DFT code and BoltzTraP2 26.3.1"}, "notes": ["A carrier's mass is the harmonic mean over directions.", "The distance to the next band is the least at one k-point, among the states within 0.1 eV of the edge.", "The moments are held in their order, which a real crystal may have lost at 300 K. Another order, even of nearly the same energy, can halve or double a heavy mass.", "The remaining notes are on the crystal's structure and ground state.", "r²SCAN can choose the wrong magnetic order, or give one to a crystal that really has none."], "caution": "Some of these results are doubtful; see the notes after them.", "structure": {"cell": {"a": 10.589, "b": 5.349, "c": 5.089, "beta": 112}, "sites": [["La", "4i", 0.2374, 0, 0.7219], ["Pd", "2a", 0, 0, 0], ["Rh", "2d", 0, 0.5, 0.5], ["O", "4i", 0.3023, 0, 0.2131], ["O", "8j", 0.0758, 0.2472, 0.317]], "relaxed_in": "r²SCAN", "starting_structure": "a calculated one from the Alexandria database"}, "values": {"electron_mass_mₑ": 9.9, "electron_masses_by_direction_mₑ": {"at 14° from the normal to the ab plane": 7.2, "along b": 8.2, "at 14° from a": 25}, "electron_density_of_states_mass_mₑ": 6.8, "effective_density_of_conduction_states_at_300_K_per_cm3": 4.5e+20, "distance_to_the_next_conduction_band_of_its_spin_eV": 0.88, "hole_mass_mₑ": 3.3, "hole_masses_by_direction_mₑ": {"at 25° from the normal to the ab plane": 1.5, "along b": 6.7, "at 4° from [10−1]": 9.2}, "hole_density_of_states_mass_mₑ": 5.9, "effective_density_of_valence_states_at_300_K_per_cm3": 3.6e+20, "distance_to_the_next_valence_band_of_its_spin_eV": 0.02}, "ground_state": {"method": "r²SCAN", "program": "dft", "energy_above_hull_meV_per_atom": 71, "magnetic_order": "antiferromagnetic"}, "notes_on_the_results": {"notes": ["The gap of these bands, 0.43 eV, is well under HSE06's, 1.73, but HSE06 can overstate the gaps of such compounds, so either may be the nearer.", "The real crystal may be a metal, without these band edges.", "The magnetic cell is twice as large as the crystal's primitive cell. That folds the bands, so the next band can be the same one, brought from another wavevector.", "The remaining notes are on the crystal's structure and ground state.", "Without a U, the gap in r²SCAN of a compound with moments on an open d shell can be several times too narrow.", "The ground state leaves out spin–orbit coupling, which is strong on Rh, and can change or remove the moments, and with them the order and any gap."], "on_the_method": {"known_error": "We have no test on magnets or on bands as narrow as its electrons' and holes', whose masses depend strongly on the functional, and whose real carriers often hop as small polarons."}}, "run_times": {"this_property": ["r²SCAN single point with band energies, 6 runs (20 atoms, 375 k-points, spin-polarised): from 36 s (bands at 1 k-point) to 92 s (bands at 320 k-points) on 16 vCPUs (AMD EPYC), summing to 7.1 min.", "BoltzTraP2, band interpolation and Boltzmann transport (20 atoms, 12 bands, 485 irreducible k-points): 9 s on 4 vCPUs (AMD EPYC).", "Together these used 1.9 vCPU-hours."]}}